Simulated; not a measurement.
{"formula": "TiCuSn", "space_group": "I4/mmm", "property": "electric field gradients and quadrupole couplings", "method": {"name": "r²SCAN", "program": "dft", "known_error": "In our tests on 74 crystals, 83 quadrupole couplings of various elements lay typically 10% from the measured ones, and within 25% four times in five, though small ones can be far off."}, "notes": ["The gradients are for atoms at rest. Vzz is the tensor's principal value of largest size. A coupling is the size of eQVzz/h, for the isotope's tabulated quadrupole moment Q (Stone, IAEA, INDC(NDS)-0833, 2021).", "Spin–orbit coupling is left out, which can move the gradients at and beside Sn. In our tests it moved some heavy elements' by next to nothing, and Bi's in Bi₂Se₃ by over half."], "caution": "Some of these results are doubtful; see the notes after them.", "structure": {"cell": {"a": 3.897, "c": 13.628}, "sites": [["Ti", "4e", 0, 0, 0.16], ["Cu", "4c", 0, 0.5, 0], ["Sn", "4e", 0, 0, 0.3649]], "relaxed_in": "r²SCAN", "starting_structure": "a guess, made by putting other elements into a known structure and scaling its cell"}, "values": {"sites": {"Ti": {"Vzz_1e21_V_per_m2": -0.1, "asymmetry": 0.0, "isotope": "49Ti", "quadrupole_coupling_size_MHz": 0.612, "highest_NQR_line_MHz": 0.131}, "Cu": {"Vzz_1e21_V_per_m2": 1.86, "asymmetry": 0.32, "Vzz_axis": "at right angles to c", "isotope": "63Cu", "quadrupole_coupling_size_MHz": 9.89, "highest_NQR_line_MHz": 5.03}, "Sn": {"Vzz_1e21_V_per_m2": 7.0, "asymmetry": 0.0}}}, "ground_state": {"method": "r²SCAN", "program": "dft", "energy_above_hull_meV_per_atom": 71, "magnetic_order": "none"}, "notes_on_the_results": {"notes": ["By Löwdin's projections, Cu's d orbitals hold 9.73 electrons, and dxy + dx²−y² − (dxz + dyz)/2 − dz² is 0.00, with z along the axis of Vzz. These counts move charge from anions to cations, so they compare only between sites with like neighbours, and to about 0.03 electron. A positive imbalance makes Vzz more positive, but uneven p orbitals, which aren't counted, often outweigh it.", "At Ti and Sn, a coarser mesh of k-points may change the gradient by up to a quarter, or by 0.04 × 10²¹ V/m² where it is small.", "The remaining notes are on the crystal's structure and ground state.", "Another structure of this formula, one from the Materials Project in space group P6_3mc, lies 62 meV per atom below the crystal."]}, "run_times": {"this_property": ["r²SCAN single point with electric field gradients (6 atoms, 3,888 k-points): 12 s on 16 vCPUs (Intel Xeon).", "r²SCAN single point with electric field gradients (6 atoms, 1,728 k-points): 48 s on 4 vCPUs (Intel Xeon).", "r²SCAN single point (6 atoms, 972 k-points): 14 s on 4 vCPUs (AMD EPYC).", "Together these used 7.3 vCPU-minutes."]}}